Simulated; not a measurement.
{"material": "MoTeSe on WSeTe", "family": "stacked monolayers of transition-metal dichalcogenides", "design": {"first": "WSeTe", "second": "MoTeSe"}, "what": "The band offsets of one monolayer on another. The barrier for an electron is the second sheet's conduction edge less the first's, and for a hole the first's valence edge less the second's. Where a sheet's two faces are of different elements, the one named last faces the other sheet. A polar sheet's free structure may be given either way up. No sheet's stability was tested. Structures are Cartesian, in Å.", "method": "Each free sheet is relaxed in r²SCAN+rVV10 within its structure type, after a rough relaxation in PBEsol. Its band edges against the vacuum are HSE06's, with r²SCAN's shift by spin–orbit coupling. A slightly strained common cell, relaxed in r²SCAN+rVV10, adds the dipole that joining makes. It stands for a twisted or incommensurate stack, on which the spacing and binding depend. The sheets' mixing of states and screening of each other are left out, as are excitons, and an alloy is one ordered cell. All is in VASP, without spin polarisation.", "check_against_measurements": {"summary": "Five measured barriers for electrons, all between dichalcogenides of Mo, W or Pt, were missed by 0.07 eV on average, and the difference between two that share a sheet by 0.13 eV, against 0.29 for predicting no change. Three are differences of excitons' energies that neglect their binding, so are probably too small (Baranowski 2017, Catanzaro 2023, Zhao 2024), one is converted from a valence offset (Li 2021, with Goryca 2019's gaps), and the only one from tunnelling spectra was missed by 0.26 eV (Zhang 2025). No polar sheet, no sheet of Zr, Hf or Pd, and no gap or binding energy was checked.", "properties": {"barrier for electrons": {"bar": "missed, with only five measured junctions and four independent changes, where it asks for six of each (their error in a change was 0.13 eV, against 0.29 for predicting none)", "least_change_taken_as_resolved": "0.3 eV"}}, "failed": {"barrier for holes": "an error in a change of 1.12 eV, against a bar of 0.35 and 1.07 for predicting no change, mostly through three doubtful measurements among nine"}}, "first": {"name": "WSeTe", "formula": "WTeSe", "structure_type": "trigonal prisms, like MoS₂", "edges_against_the_facing_vacuum_eV": {"r2SCAN": {"valence": -4.731, "conduction": -3.255}, "HSE06": {"valence": -4.903, "conduction": -3.104}, "HSE06_with_spin_orbit_shift": {"valence": -4.648, "conduction": -3.154}}, "edges_in_this_cell's_zone": ["K", "K"], "gap_eV": 1.493, "least_direct_gap_eV": 1.493, "vacuum_rise_from_far_to_facing_side_eV": -0.772, "before_relaxing": {"symbols": ["Se", "W", "Te"], "cell": [[3.3667, 0.0, 0.0], [-1.68335, 2.915648, 0.0], [0.0, 0.0, 17.626594]], "positions": [[-0.0, 1.943765, 7.0], [0.0, 0.0, 8.681272], [-0.0, 1.943765, 10.626594]]}, "relaxed": {"symbols": ["Se", "W", "Te"], "cell": [[3.420132, 0.0, 0.0], [-1.710066, 2.961921, 0.0], [0.0, 0.0, 17.471381]], "positions": [[-0.0, 1.974614, 7.0], [-0.0, 0.0, 8.614194], [-0.0, 1.974614, 10.471381]]}}, "second": {"name": "MoTeSe", "formula": "MoTeSe", "structure_type": "trigonal prisms, like MoS₂", "edges_against_the_facing_vacuum_eV": {"r2SCAN": {"valence": -5.721, "conduction": -4.343}, "HSE06": {"valence": -5.924, "conduction": -4.208}, "HSE06_with_spin_orbit_shift": {"valence": -5.808, "conduction": -4.215}}, "edges_in_this_cell's_zone": ["K", "K"], "gap_eV": 1.592, "least_direct_gap_eV": 1.592, "vacuum_rise_from_far_to_facing_side_eV": 0.82, "before_relaxing": {"symbols": ["Se", "Mo", "Te"], "cell": [[3.3536, 0.0, 0.0], [-1.6768, 2.904303, 0.0], [0.0, 0.0, 17.613473]], "positions": [[-0.0, 1.936202, 7.0], [0.0, 0.0, 8.674731], [-0.0, 1.936202, 10.613473]]}, "relaxed": {"symbols": ["Se", "Mo", "Te"], "cell": [[3.423682, 0.0, 0.0], [-1.711841, 2.964995, 0.0], [0.0, 0.0, 17.458476]], "positions": [[-0.0, 1.976664, 7.0], [-0.0, 0.0, 8.606471], [-0.0, 1.976664, 10.458476]]}}, "alignment": "type II, with electrons in MoTeSe and holes in WSeTe, 0.58 eV apart", "barriers_from_first_into_second_eV": {"electron": -0.916, "hole": 1.015}, "stack": {"principal_strains": [[0.0005, 0.0005], [-0.0005, -0.0005]], "spacing_A": 3.705, "rigid_binding_meV_per_A2": 17.84, "rise_of_second_sheet_by_the_dipole_eV": 0.145, "before_relaxing": {"symbols": ["Se", "W", "Te", "Se", "W", "Te", "Se", "W", "Te", "Se", "W", "Te", "Se", "W", "Te", "Se", "W", "Te", "Se", "W", "Te", "Se", "Mo", "Te", "Se", "Mo", "Te", "Se", "Mo", "Te", "Se", "Mo", "Te", "Se", "Mo", "Te", "Se", "Mo", "Te", "Se", "Mo", "Te"], "cell": [[9.053516, 0.0, 0.0], [-4.526757, 7.840574, 0.0], [0.0, 0.0, 24.358857]], "positions": [[3.880078, 0.746721, 7.0], [5.820117, 1.120082, 8.614194], [3.880078, 0.746721, 10.471381], [3.233399, 4.106967, 7.0], [5.173438, 4.480328, 8.614194], [3.233399, 4.106967, 10.471381], [0.64668, 1.866803, 7.0], [2.586719, 2.240164, 8.614194], [0.64668, 1.866803, 10.471381], [2.586719, 7.467214, 7.0], [0.0, 0.0, 8.614194], [2.586719, 7.467214, 10.471381], [0.0, 5.22705, 7.0], [1.940039, 5.60041, 8.614194], [0.0, 5.22705, 10.471381], [6.466797, 2.986885, 7.0], [-0.64668, 3.360246, 8.614194], [6.466797, 2.986885, 10.471381], [-3.233398, 6.347132, 7.0], [-1.293359, 6.720492, 8.614194], [-3.233398, 6.347132, 10.471381], [2.25004, 5.023688, 13.900381], [1.60336, 6.890492, 15.506852], [2.25004, 5.023688, 17.358857], [4.836758, 2.783524, 13.900381], [4.190078, 4.650328, 15.506852], [4.836758, 2.783524, 17.358857], [7.423477, 0.54336, 13.900381], [6.776797, 2.410164, 15.506852], [7.423477, 0.54336, 17.358857], [-0.983359, 3.903606, 13.900381], [-1.630039, 5.77041, 15.506852], [-0.983359, 3.903606, 17.358857], [1.60336, 1.663442, 13.900381], [0.95668, 3.530246, 15.506852], [1.60336, 1.663442, 17.358857], [-0.336679, 7.263852, 13.900381], [3.543399, 1.290082, 15.506852], [-0.336679, 7.263852, 17.358857], [5.483438, 6.14377, 13.900381], [0.31, 0.17, 15.506852], [5.483438, 6.14377, 17.358857]]}, "relaxed": {"symbols": ["Se", "W", "Te", "Se", "W", "Te", "Se", "W", "Te", "Se", "W", "Te", "Se", "W", "Te", "Se", "W", "Te", "Se", "W", "Te", "Se", "Mo", "Te", "Se", "Mo", "Te", "Se", "Mo", "Te", "Se", "Mo", "Te", "Se", "Mo", "Te", "Se", "Mo", "Te", "Se", "Mo", "Te"], "cell": [[9.053516, 0.0, 0.0], [-4.526757, 7.840574, 0.0], [0.0, 0.0, 24.637572]], "positions": [[3.880032, 0.747106, 7.000354], [5.819784, 1.120038, 8.614704], [3.87904, 0.748823, 10.473611], [3.233841, 4.106836, 7.000402], [5.174061, 4.479595, 8.613942], [3.234421, 4.105883, 10.473296], [0.646703, 1.866603, 7.000271], [2.586394, 2.240593, 8.614179], [0.643071, 1.868063, 10.470912], [2.586688, 7.467413, 7.000232], [-0.000631, 0.000148, 8.612198], [2.585475, 7.463175, 10.470858], [-2e-05, 5.227145, 7.000898], [1.940125, 5.599361, 8.613748], [0.00105, 5.227557, 10.474561], [6.466578, 2.986582, 7.000416], [-0.647238, 3.360751, 8.6139], [6.46825, 2.986819, 10.474428], [-3.233536, 6.347124, 7.0], [-1.292121, 6.721335, 8.613551], [-3.23098, 6.348497, 10.466601], [2.248625, 5.025774, 14.175507], [1.603427, 6.890825, 15.784575], [2.250084, 5.023666, 17.637045], [4.835031, 2.782758, 14.174321], [4.18893, 4.649833, 15.785049], [4.836573, 2.783644, 17.637266], [7.423825, 0.546681, 14.17885], [6.776492, 2.410855, 15.785107], [7.423692, 0.543163, 17.63736], [-0.983388, 3.902007, 14.174219], [-1.629863, 5.769776, 15.784426], [-0.983278, 3.903771, 17.637011], [1.607792, 1.663068, 14.178539], [0.95686, 3.530387, 15.783896], [1.603253, 1.66328, 17.637217], [-0.336314, 7.262586, 14.175485], [3.544204, 1.289556, 15.785295], [-0.336775, 7.263684, 17.637222], [5.481273, 6.142293, 14.183297], [0.310157, 0.170422, 15.784979], [5.483582, 6.143993, 17.637572]]}}, "run_times": ["r²SCAN+rVV10 relaxation of a free sheet in VASP, on 9×9 k-points, 2 runs (3 atoms): 276 to 325 s each on 16 vCPUs (Intel Xeon).", "r²SCAN and HSE06 bands of a free sheet in VASP, on 18×18 k-points, 2 runs (3 atoms): 241 to 312 s each on 16 vCPUs (Intel Xeon).", "r²SCAN bands of a free sheet with spin–orbit coupling in VASP, on 36×36 k-points, 2 runs (3 atoms): 333 to 416 s each on 16 vCPUs (AMD EPYC, Intel Xeon).", "r²SCAN+rVV10 search for the stack's spacing in VASP, on 3×3 k-points (42 atoms): 1,300 s on 16 vCPUs (AMD EPYC).", "r²SCAN+rVV10 relaxation of the stack in VASP, on 3×3 k-points (42 atoms): 914 s on 16 vCPUs (AMD EPYC).", "r²SCAN+rVV10 energy and dipole of the stack in VASP, on 3×3 k-points (42 atoms): 794 s on 16 vCPUs (Intel Xeon).", "r²SCAN+rVV10 energy and dipole of the stack's lower sheet in VASP, on 3×3 k-points (21 atoms): 543 s on 16 vCPUs (AMD EPYC).", "r²SCAN+rVV10 energy and dipole of the stack's upper sheet in VASP, on 3×3 k-points (21 atoms): 488 s on 16 vCPUs (AMD EPYC)."]}